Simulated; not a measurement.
{"series": "Capture at the (-1/-2) level of W on a cation's site, in several hosts", "what_changes": "the host", "about": "These values are gathered from the members' own records, and the series may have further members that aren't given here. A pair of members is compared in the methods that have both. The methods disagree on it if two put it in opposite orders, each by more than any stated margin, and it's otherwise too close to tell if one is within that margin. Signs are counted likewise. A percentage is null where the mean size is within the margin. Agreement between methods doesn't show that they're right.", "quantities": [{"quantity": "the level above the valence band, in eV", "methods_and_checks": ["DFT, in supercells of 120 to 224 sites, with the screened hybrid HSE06, r²SCAN with 1/ε∞ of exact exchange (DD-r²SCAN), the middle-range hybrid HISS and plain r²SCAN. Each has its own band edges and its own curves, along the line between the two charges' minima. A small v is a vacancy. HSE06's levels passed their lab check, missing 55 measured ones, mostly in Si, Ge and GaN, by 0.13 eV on average (10% of the gap), while HISS's and r²SCAN's failed it. HSE06's differences within a host missed by 0.14 eV, nearly their own mean size, its only three in oxides were about 0.4 eV too shallow, and no gate oxide or silicon nitride was checked."], "members": [{"member": "W_Al in wurtzite AlN", "note": "Its own record has further notes.", "HSE06": 5.19, "DD-r²SCAN": 5.71, "HISS": 5.76, "r²SCAN": 4.64}, {"member": "W_Hf in Hf₀.₅Zr₀.₅O₂ in hafnia's polar orthorhombic form, with Hf and Zr in alternate (001) planes", "note": "-2 is never the stable charge.", "HSE06": 5.06, "DD-r²SCAN": 5.52, "HISS": 5.93, "r²SCAN": 4.16}, {"member": "W_Hf in polar orthorhombic HfO₂", "note": "-2 is never the stable charge.", "HSE06": 5.26, "DD-r²SCAN": 5.78, "HISS": 6.16, "r²SCAN": 4.33}, {"member": "W_Al in α-Al₂O₃", "note": "-2 is never the stable charge. Its own record has further notes. It's outside the gap in r²SCAN.", "HSE06": 8.06, "DD-r²SCAN": 9.41, "HISS": 9.01, "r²SCAN": 7.21}], "agreement": {"margin": 0.03, "all methods": {"on_each_member's_sign": {"agree": 4, "disagree": 0}, "on_each_pair's_order": {"agree": 4, "disagree": 2}}, "DD-r²SCAN against HSE06": {"on_each_member's_sign": {"agree": 4, "disagree": 0}, "on_each_pair's_order": {"agree": 6, "disagree": 0}, "mean_difference": 0.712, "mean_absolute_difference_as_percent_of_the_mean_size": 12.1, "mean_absolute_difference_in_changes_between_members_as_percent_of_their_mean_size": 29.4}, "HISS against HSE06": {"on_each_member's_sign": {"agree": 4, "disagree": 0}, "on_each_pair's_order": {"agree": 5}, "mean_difference": 0.822, "mean_absolute_difference_as_percent_of_the_mean_size": 14.0, "mean_absolute_difference_in_changes_between_members_as_percent_of_their_mean_size": 12.9}, "r²SCAN against HSE06": {"on_each_member's_sign": {"agree": 4, "disagree": 0}, "on_each_pair's_order": {"agree": 5}, "mean_difference": -0.808, "mean_absolute_difference_as_percent_of_the_mean_size": 13.7, "mean_absolute_difference_in_changes_between_members_as_percent_of_their_mean_size": 13.1}}}, {"quantity": "the mean of the two charges' relaxation energies, in eV", "methods_and_checks": ["DFT, in supercells of 120 to 224 sites, with the screened hybrid HSE06, r²SCAN with 1/ε∞ of exact exchange (DD-r²SCAN), the middle-range hybrid HISS and plain r²SCAN. Each has its own band edges and its own curves, along the line between the two charges' minima. A small v is a vacancy. These missed their lab check: 20 in HSE06, mostly in GaN, were too large by 0.17 eV on average (53% of their mean), as an offset and not a factor, though changes within a host were good to 28%."], "members": [{"member": "W_Al in wurtzite AlN", "note": "Its own record has further notes.", "HSE06": 0.95, "DD-r²SCAN": 1.04, "HISS": 1.04, "r²SCAN": 0.97}, {"member": "W_Hf in Hf₀.₅Zr₀.₅O₂ in hafnia's polar orthorhombic form, with Hf and Zr in alternate (001) planes", "note": "-2 is never the stable charge. HSE06's, DD-r²SCAN's, HISS's and r²SCAN's rest on an extended curve.", "HSE06": 1.12, "DD-r²SCAN": 1.16, "HISS": 1.18, "r²SCAN": 1.1}, {"member": "W_Hf in polar orthorhombic HfO₂", "note": "-2 is never the stable charge. HSE06's, DD-r²SCAN's, HISS's and r²SCAN's rest on an extended curve.", "HSE06": 1.38, "DD-r²SCAN": 1.4, "HISS": 1.41, "r²SCAN": 1.28}, {"member": "W_Al in α-Al₂O₃", "note": "-2 is never the stable charge. Its own record has further notes. r²SCAN's rests on an extended curve.", "HSE06": 1.83, "DD-r²SCAN": 1.91, "HISS": 1.92}]}, {"quantity": "the classical barrier to capturing an electron, in eV, where the level is in the gap and the curves give one under 2.5", "methods_and_checks": ["DFT, in supercells of 120 to 224 sites, with the screened hybrid HSE06, r²SCAN with 1/ε∞ of exact exchange (DD-r²SCAN), the middle-range hybrid HISS and plain r²SCAN. Each has its own band edges and its own curves, along the line between the two charges' minima. A small v is a vacancy. These missed their lab check: half of 16 in HSE06 were 0.12 to 2.3 eV where the measured activation energy is under 0.09, so a high one doesn't show that the real capture is slow."], "members": [{"member": "W_Al in wurtzite AlN", "note": "Its own record has further notes.", "HSE06": 0.09, "DD-r²SCAN": 0.0, "HISS": 0.0}, {"member": "W_Hf in Hf₀.₅Zr₀.₅O₂ in hafnia's polar orthorhombic form, with Hf and Zr in alternate (001) planes", "note": "-2 is never the stable charge. HSE06's, DD-r²SCAN's, HISS's and r²SCAN's rest on an extended curve.", "HSE06": 0.06, "DD-r²SCAN": 0.02, "HISS": 0.07}, {"member": "W_Hf in polar orthorhombic HfO₂", "note": "-2 is never the stable charge. HSE06's, DD-r²SCAN's, HISS's and r²SCAN's rest on an extended curve.", "HSE06": 0.05, "DD-r²SCAN": 0.01, "HISS": 0.06, "r²SCAN": 0.08}, {"member": "W_Al in α-Al₂O₃", "note": "-2 is never the stable charge. Its own record has further notes. ", "DD-r²SCAN": 0.06}]}]}